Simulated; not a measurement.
{"formula": "MoFeB2", "space_group": "Amm2", "property": "magnetic ground state among collinear orders", "method": {"name": "r²SCAN", "program": "dft", "known_error": "On metals of V to Ni other than oxides and halides in our tests, it told rightly whether a magnet has a net moment or is an antiferromagnet in 82 of 96, made strong magnets' net moments 14% too large on average, and gave moments to 13 of 22 that have no magnetic order. Its competing phases and elements may have used any of our builds. Put on one zero, their energies agreed within 0.13 meV per atom in nine of ten, but about one magnetic run in fifty ended in another state."}, "notes": ["The moments are spins alone, and a site's is that within a sphere whose radius is about 0.4 of its atom's shortest bond.", "Moments that are too large can reverse the polarisation's sign, as they do in iron.", "r²SCAN puts the magnetic metals Cr, Fe and Co too low in energy beside many of their compounds, so one that has been made can seem unstable, most of all where that element is among its competing phases.", "In our tests r²SCAN made most magnetic metals' net moments too large, a few by over half. A weak moment can be several times too large, and even a large one may not be real."], "caution": "Some of these results are doubtful; see the notes after them.", "structure": {"cell": {"a": 3.028, "b": 3.093, "c": 8.01}, "sites": [["Mo", "2a", 0, 0, 0], ["Fe", "2b", 0.5, 0, 0.2861], ["B", "2a", 0, 0, 0.7139], ["B", "2b", 0.5, 0, 0.5868]], "relaxed_in": "r²SCAN", "starting_structure": "a calculated one from the Alexandria database"}, "values": {"magnetic_order": "ferromagnetic", "kind_of_order_is_decided_in_this_method": true, "net_moment_μB_per_formula_unit": 2.38, "magnetisation_T": 0.74, "site_moments_μB": {"Mo": 0.15, "Fe": 2.28}, "spin_polarisation_at_fermi_level_percent": -19, "list_of_orders": [{"order": "parallel spins", "energy_meV_per_magnetic_atom": 0}, {"order": "spins opposed in none of the Fe–Fe pairs at 3.03 Å and half at 4.29 Å", "energy_meV_per_magnetic_atom": 14.3}, {"order": "spins opposed in none of the Fe–Fe pairs at 3.03 Å and all at 4.29 Å", "energy_meV_per_magnetic_atom": 35}, {"order": "spins opposed in half of the Fe–Fe pairs at 3.03 Å and none at 4.29 Å", "energy_meV_per_magnetic_atom": 43}, {"order": "spins opposed in all of the Fe–Fe pairs at 3.03 Å and all at 4.29 Å", "energy_meV_per_magnetic_atom": 96}]}, "ground_state": {"method": "r²SCAN", "program": "dft", "energy_above_hull_meV_per_atom": 50}, "notes_on_the_results": {"notes": ["By their coarse meshes of k-points, the list's energies can be several meV off.", "The polarisation is averaged over about 0.1 eV, and is negative since it favours the minority spin.", "This is the lowest state found from 13 collinear starts. The list's distances and energies, per Fe, are from rougher runs with fewer k-points, on the structure relaxed from parallel spins. With the two compared states relaxed and with the full k-points, the best other state of short period (spins opposed in none of the pairs at 3.03 Å and all at 4.29 Å) lies 26 meV per Fe higher. An order that turns over less often, as with two layers up and two down, or unevenly, as with one spin in four, lies closer to parallel spins, at +13.2 meV per Fe with the full k-points, but isn't counted as the best other state. The list leaves out further states, from +101 up."]}}